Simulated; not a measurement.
{"formula": "C10H10Br2HgN6O2", "space_group": "P-1", "property": "orbital make-up of the electronic states", "method": {"name": "r²SCAN+rVV10, with Löwdin's projections of the states", "program": "our DFT code", "known_error": "In our tests on 61 crystals, our DFT code and VASP agreed within 0.05 eV on a centre and 1 point on a share nine times in ten, but another choice of orbitals often changes a share by 10 to 60% of itself, and typically moves a centre by 0.1 eV, or by 0.3 for an early metal's d and 0.7 for a metal's p."}, "notes": ["Our DFT code projects the states on free atoms' orbitals, made orthogonal by Löwdin's method, and our own script averages over energy, so counts and shares are approximate.", "A shell's centre is the mean energy of the middle 80% of its filled states, over all its element's atoms, and its marks are the means around their 10% and 90% points. Its count includes its share of the bonds, so a formally empty shell has one too.", "What a shell has below the lowest energy that is counted, as in the 2s bands of N, O and F, is left out, so its count can be short.", "Energies are from the valence-band top, and states are counted down to −12 eV, or −17 for Hg 5d. A shell may have gaps between its marks, so its centre is a mean and needn't be a level. Weight in a distant band can pull a mark far out, and the centre too.", "The shares of the highest filled and the lowest empty state are means over any states that are degenerate with them. Those within 0.3 eV can differ, since a flatter band nearby can outweigh that state.", "The rest of the states lies in shells that aren't named, such as most elements' outer s, or in no orbital, as between the atoms. Most metals' empty p shells aren't projected on, so their neighbours' counts and shares take in part of that weight.", "These states are calculated without spin–orbit coupling, which would split Br 4p and Hg 5d.", "The remaining notes are on the crystal's structure and ground state.", "The gap in r²SCAN+rVV10 is typically 20 to 30% too narrow, by our tests."], "structure": {"cell": {"a": 3.863, "b": 6.404, "c": 14.736, "alpha": 102.13, "beta": 93.23, "gamma": 98.31}, "sites": [["Hg", "1a", 0, 0, 0], ["C", "2i", 0.1064, 0.4814, 0.7077], ["C", "2i", 0.1039, 0.5785, 0.8016], ["C", "2i", 0.1227, 0.1423, 0.2395], ["C", "2i", 0.1258, 0.2416, 0.3331], ["C", "2i", 0.2785, 0.1362, 0.4042], ["O", "2i", 0.409, 0.9701, 0.3769], ["N", "2i", 0.0094, 0.2327, 0.1725], ["N", "2i", 0.0078, 0.4291, 0.3599], ["N", "2i", 0.2727, 0.2306, 0.4932], ["H", "2i", 0.2022, 0.3285, 0.6874], ["H", "2i", 0.1954, 0.5049, 0.8565], ["H", "2i", 0.1575, 0.3635, 0.5128], ["H", "2i", 0.2169, -0.0108, 0.2189], ["H", "2i", 0.3842, 0.1629, 0.5426], ["Br", "2i", 0.3769, 0.749, 0.0586]], "relaxed_in": "r²SCAN+rVV10", "starting_structure": "a measured one from the Crystallography Open Database"}, "values": {"filled_shells": {"Hg 5d": {"electrons_per_atom": 10.0, "centre_eV": -5.58, "lower_mark_eV": -6.2, "upper_mark_eV": -4.1}, "C 2p": {"electrons_per_atom": 2.3, "centre_eV": -5.62, "lower_mark_eV": -8.9, "upper_mark_eV": -1.7}, "O 2p": {"electrons_per_atom": 4.7, "centre_eV": -3.2, "lower_mark_eV": -6.8, "upper_mark_eV": -1.0}, "N 2p": {"electrons_per_atom": 3.6, "centre_eV": -4.76, "lower_mark_eV": -9.2, "upper_mark_eV": -1.2}, "H 1s": {"electrons_per_atom": 0.6, "centre_eV": -6.75, "lower_mark_eV": -9.5, "upper_mark_eV": -3.8}, "Br 4p": {"electrons_per_atom": 5.5, "centre_eV": -1.61, "lower_mark_eV": -4.1, "upper_mark_eV": -0.5}}, "shares_within_0.3_eV_of_the_valence_band_top_percent": {"Br 4p": 81, "Hg 5d": 10, "N 2p": 4, "C 2p": 2, "the rest": 3}, "shares_within_0.3_eV_of_the_conduction_band_bottom_percent": {"N 2p": 49, "C 2p": 41, "O 2p": 5, "the rest": 4}, "shares_of_the_highest_filled_state_percent": {"Br 4p": 86, "Hg 5d": 9, "N 2p": 2, "C 2p": 1, "the rest": 2}, "shares_of_the_lowest_empty_state_percent": {"C 2p": 48, "N 2p": 42, "O 2p": 6, "the rest": 4}}, "ground_state": {"method": "r²SCAN+rVV10", "program": "our DFT code", "energy_above_hull_meV_per_atom": 210, "magnetic_order": "none"}, "notes_on_the_results": {"notes": ["The remaining notes are on the crystal's structure and ground state.", "Its volume ends 7% smaller than in the measured structure from which it began. The calculation leaves out thermal and zero-point expansion."]}, "run_times": {"this_property": ["Our DFT code, r²SCAN+rVV10 single point with density of states (31 atoms, 84 k-points, 540-point k-mesh for the density of states): 67 s on 16 vCPUs (AMD EPYC)."]}}